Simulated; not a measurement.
{"formula": "Tl3BiPu3Se8", "space_group": "R-3m", "property": "relaxed structure and formation energy", "method": {"name": "r²SCAN+rVV10", "program": "dft", "known_error": "On compounds of Pa to Cm in our tests, with or without rVV10, it missed over 50 measured formation enthalpies by 0.07 to 0.08 eV per atom and 147 volumes by 2.2% on average."}, "notes": ["A learned potential took the relaxation's first steps, and DFT finished it. No distortion of lower symmetry was looked for, except any that an order of spins or orbitals brings, so the crystal may be unstable against one.", "The values with spin–orbit coupling rest on a further run, with no atom moved and the spins started along c. All the others leave it out. With Pa to Cm we haven't tested the coupling's effect on the formation energy against measurement, and it can differ much between functionals and between programs.", "The hull is built from a list of measured and predicted phases of these elements, in the same method. Most of those were relaxed by a learned potential and then loosely by DFT, which in a few left the potential's cell as it was.", "In our tests the cohesive energies of Th to Cm missed by up to 1 eV per atom.", "Without spin–orbit coupling, which lowers free atoms of Tl, Pb, Bi and Po, the cohesive energy is too high.", "The density takes Pu's mass number as 244.", "The states at the Fermi level are averaged over about 0.1 eV.", "A label such as Se1 counts that element's sites, in the structure's order.", "Our list of phases has no other structure of this formula, so none was compared.", "A partly filled 5f shell has several states in r²SCAN, and a calculation can end in one that is up to 0.1 eV per atom above the lowest, with another gap and another ranking of the magnetic orders.", "The moments on plutonium are the spins alone, without the orbital moment, which opposes the spin and is usually as large or larger. The real moments on plutonium, and their order, may be quite different, or they may vanish. With five 5f electrons plutonium's real moment is about 1 μB at most, and with six it is zero, so a larger spin here doesn't mean a larger real moment.", "Plutonium has no stable isotope, so this crystal is radioactive.", "r²SCAN+rVV10 can give a metal moments that are too large, or that the real one lacks, and can choose the wrong order."], "caution": "Some of these results are doubtful; see the notes after them.", "structure": {"cell": {"a": 8.418, "c": 22.76}, "sites": [["Tl", "9d", 0.5, 0, 0.5], ["Bi", "3a", 0, 0, 0], ["Pu", "9e", 0.5, 0, 0], ["Se", "6c", 0, 0, 0.2645], ["Se", "18h", 0.1617, 0.8383, 0.5966]], "relaxed_in": "r²SCAN+rVV10", "before_relaxation": {"source": "a calculated one from the Alexandria database", "space_group": "R-3m", "cell": {"a": 8.449, "c": 23.103}, "sites": [["Tl", "9d", 0.5, 0, 0.5], ["Bi", "3a", 0, 0, 0], ["Pu", "9e", 0.5, 0, 0], ["Se", "6c", 0, 0, 0.2658], ["Se", "18h", 0.1615, 0.8385, 0.5985]]}}, "values": {"formation_energy_eV_per_atom": -1.18, "energy_above_hull_meV_per_atom": 29, "cohesive_energy_eV_per_atom": 4.0, "band_gap_eV": 0.0, "states_at_fermi_level_per_eV_per_atom": 0.74, "unenhanced_sommerfeld_coefficient_mJ_per_K2_per_mol_of_atoms": 1.75, "density_g_per_cm3": 7.8, "volume_Å3_per_atom": 31.04, "magnetic_order": "antiferromagnetic", "kind_of_order_is_decided_in_this_method": false, "net_moment_μB_per_formula_unit": 0.0, "formation_energy_with_spin_orbit_eV_per_atom": -1.129, "band_gap_with_spin_orbit_eV": 0.0, "states_at_fermi_level_with_spin_orbit_per_eV_per_atom": 0.7, "dimensions_of_bonding": 3, "is_polar": false, "nearest_neighbours_Å": {"Pu–Se": 2.88, "Bi–Se": 2.97, "Tl–Se": 3.3}, "neighbours": {"Tl": "6 Se at 3.30 Å [TlSe₆ octahedron, angles 79 to 101°]", "Bi": "6 Se at 2.97 Å [BiSe₆ octahedron, angles 86 to 94°]", "Pu": "6 Se (4 at 2.88 and 2 at 2.89 Å) [PuSe₆ octahedron, angles 86 to 94°]", "Se1": "3 Pu at 2.89 Å and 3 Tl at 3.30 Å", "Se2": "2 Pu at 2.88 Å, 1 Bi at 2.97 Å and 2 Tl at 3.30 Å"}, "lowest_mixture_of_other_formulas": [{"formula": "TlPuSe2", "space_group": "R-3m", "share_of_atoms": 0.533, "formation_energy_eV_per_atom": -1.394, "structure_is_from": "Alexandria"}, {"formula": "TlBiSe2", "space_group": "R-3m", "share_of_atoms": 0.267, "formation_energy_eV_per_atom": -0.505, "structure_is_from": "the Materials Project"}, {"formula": "PuSe2", "space_group": "P2_1/c", "share_of_atoms": 0.2, "formation_energy_eV_per_atom": -1.658, "structure_is_by_analogy": true}], "energy_above_that_mixture_meV_per_atom": 29}, "notes_on_the_results": {"notes": ["Through its 6 Se, Tl shares edges with 4 Tl, 2 Bi and 4 Pu, and corners with 6 Pu. Through its 6 Se, Bi shares edges with 6 Tl and 6 Pu. Through its 6 Se, Pu shares edges with 4 Tl, 2 Bi and 4 Pu, and corners with 6 Tl.", "The formation energy is relative to hcp Tl, rhombohedral Bi, distorted δ-Pu (not its usual form, antiferromagnetic in r²SCAN+rVV10, unlike the real metal) and trigonal Se.", "The magnetic order is undecided, since the lowest states are too close to rank with confidence.", "Its Fermi level lies about 0.1 eV above a gap of about 0.4 eV, with 4 electrons between them for every 30 atoms. r²SCAN puts the filled 5f levels of plutonium too high and the empty ones too low, which can close a gap."]}, "run_times": {"relaxation_and_ground_state": ["The learned potential PET-OMat, first guess at the structure, which DFT may not use (15 atoms): 8 s on 4 vCPUs (AMD EPYC).", "r²SCAN+rVV10 single point (15 atoms, 25 k-points, spin-polarised): 5.2 min on 4 vCPUs (Intel Xeon).", "r²SCAN+rVV10 single point, 6 runs (spin-polarised, light settings): from 93 s (15 atoms, 100 k-points) to 11 min (30 atoms, 64 k-points) on 16 vCPUs (Intel Xeon), summing to 25 min.", "r²SCAN+rVV10 relaxation, 3 runs (spin-polarised): from 4.9 min (15 atoms, 6×6×6 k-mesh, 2 steps) to 12 min (30 atoms, 108 k-points, 2 steps) on 16 vCPUs (Intel Xeon), summing to 29 min.", "r²SCAN+rVV10 single point with band energies (30 atoms, 108 k-points, bands at 35 k-points, spin-polarised): 7.5 min on 16 vCPUs (Intel Xeon).", "r²SCAN+rVV10 single point with density of states (30 atoms, 25 k-points, 200-point k-mesh for the density of states, spin-polarised): 4.3 min on 16 vCPUs (Intel Xeon).", "r²SCAN+rVV10+SOC single point with density of states (30 atoms, 25 k-points, 200-point k-mesh for the density of states): 36 min on 16 vCPUs (Intel Xeon).", "Together these used 27 vCPU-hours."]}}